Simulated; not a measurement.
{"formula": "Mg14ZnSn", "space_group": "P-6m2", "property": "plasma frequency and Fermi velocity", "method": {"name": "r²SCAN", "program": "The DFT code and BoltzTraP2 26.3.1", "known_error": "In our tests on 28 metals, its plasma frequencies missed the measured ones by 13% in the median and were mostly too high, most of all in the magnets Fe and FeSn, at 1.7 and 2.6 times the measured."}, "notes": ["BoltzTraP2 interpolated the bands from 2366 irreducible k-points. The sums over the Fermi surface are at 300 K, without spin–orbit coupling. The plasma frequency is Drude's, unscreened. All electrons are taken to have one mean free path λ, which isn't calculated. Correlations that make electrons heavier are left out."], "caution": "The crystal's structure or ground state is in some doubt; see the notes after the results.", "structure": {"cell": {"a": 6.286, "c": 10.236}, "sites": [["Mg", "2g", 0, 0, 0.2502], ["Mg", "3j", 0.8345, 0.1655, 0], ["Mg", "3k", 0.8334, 0.1666, 0.5], ["Mg", "6n", 0.4989, 0.5011, 0.2439], ["Zn", "1c", "1/3", "2/3", 0], ["Sn", "1d", "1/3", "2/3", 0.5]], "relaxed_in": "r²SCAN", "starting_structure": "a calculated one from the Materials Project"}, "values": {"plasma_frequency_eV": 5.39, "rms_fermi_velocity_1e5_m_per_s": 8.03, "resistivity_times_mean_free_path_1e-16_ohm_m2": 14.2, "lowest_plasma_frequency_eV": 5.25, "highest_plasma_frequency_eV": 5.66, "resistivity_times_mean_free_path_along_best_axis_1e-16_ohm_m2": 13.1, "resistivity_times_mean_free_path_along_worst_axis_1e-16_ohm_m2": 14.9}, "ground_state": {"method": "r²SCAN", "program": "dft", "energy_above_hull_meV_per_atom": 47, "magnetic_order": "none"}, "notes_on_the_results": {"notes": ["The plasma frequency is 5.25 eV in the ab plane and 5.66 along c, with a root mean square of 5.39. On their own k-mesh, these sums have 0.38 states per eV and atom at the Fermi level.", "The resistivity times λ is 14.9 × 10⁻¹⁶ Ω m² in the ab plane and 13.1 along c, with a harmonic mean of 14.2.", "The remaining notes are on the crystal's structure and ground state.", "Learned potentials relaxed some other structures of this formula and put them higher, and DFT didn't calculate them, so one may still be lower."]}, "run_times": {"this_property": ["r²SCAN single point with band energies, 12 runs (16 atoms, 196 k-points): from 15 s (bands at 30 k-points) to 79 s (bands at 1,183 k-points) on 16 vCPUs (AMD EPYC), summing to 9.5 min.", "BoltzTraP2, band interpolation and Boltzmann transport, 6 runs (16 atoms): from 6 s (9 bands, 30 irreducible k-points) to 65 s (10 bands, 2,366 irreducible k-points) on 4 vCPUs (AMD EPYC), summing to 1.9 min.", "Together these used 2.7 vCPU-hours."]}}